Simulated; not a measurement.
{"formula": "GaTeCl", "space_group": "Pnnm", "property": "point defect", "of": {"defect": "Te vacancy"}, "method": {"name": "DD-RSH-CAM supercell at one k-point, with the atoms held where r²SCAN+rVV10 left them after a search in PBEsol, and corrected for its size", "program": "VASP 6.6.1, with our DFT code for the band gap and the permittivities, and pydefect 0.10.1 for the correction", "known_error": "Seven anion vacancies' levels were 0.2 eV from measured ones on average."}, "notes": ["Charges from +2 to −2 were calculated, in a supercell of 48 atoms whose images lie 10.0 Å apart. There, at one mean-value k-point, away from Γ, VASP relaxed 18 defect structures with PBEsol, and then, with r²SCAN+rVV10, the best at each charge that the defect held. A relaxation stops, often at its first step in the second functional, once it is predicted to gain under 4 meV more in the first or 8 meV in the second, and that gain is counted. One that runs out of steps may have up to 50 meV left. The size correction (after Kumagai and Oba) uses a static permittivity of 5.5 to 11.6 by axis.", "Only the nearest neighbours are listed, so longer bonds may be left out.", "The remaining notes are on the crystal's structure and ground state.", "The gap in r²SCAN+rVV10 is typically 20 to 30% too narrow, by our tests.", "With spin–orbit coupling a gap in r²SCAN+rVV10 is usually too narrow, so it needn't be nearer the real one than the gap without."], "caution": "The crystal's structure or ground state is in some doubt; see the notes after the results.", "structure": {"cell": {"a": 5.847, "b": 14.401, "c": 4.086}, "sites": [["Ga", "4g", 0.0168, 0.1875, 0], ["Te", "4g", 0.2417, 0.3455, 0], ["Cl", "4g", 0.2622, 0.0727, 0]], "relaxed_in": "r²SCAN+rVV10", "starting_structure": "a measured one from the Crystallography Open Database"}, "values": {"host_band_gap_eV": 3.6, "stable_charges": [2, 0, -2], "further_charges_may_be_stable": true, "transition_levels": [{"charges": "+2/0", "above_valence_band_eV": 1.27, "below_conduction_band_eV": 2.33}, {"charges": "0/-2", "above_valence_band_eV": 2.79, "below_conduction_band_eV": 0.81}]}, "ground_state": {"method": "r²SCAN+rVV10", "program": "our DFT code", "energy_above_hull_meV_per_atom": 0, "magnetic_order": "none"}, "notes_on_the_results": {"notes": ["VASP then ran DD-RSH-CAM on five of the defect's structures and on the perfect cell, with the atoms held. Those are the states that were stable in r²SCAN or might become so, and the hybrid hasn't tested any other charge. The valence-band top is the perfect cell's highest level, moved by r²SCAN's step from its k-point to the true top, and the gap of 3.6 eV is DD-RSH-CAM's by our DFT code. These values leave out spin–orbit coupling, which narrows the ground state's gap by 0.16 eV. DD-RSH-CAM's share of exact exchange falls from 100% at short range to 18% at long range, which is the inverse of the crystal's electronic permittivity, and is half way between at 0.4 Å.", "As the Fermi level rises through the gap, the defect's charge goes from +2 to 0, then −2. (+2/0) lies 1.27 eV above the valence-band top and 2.33 eV below the conduction-band bottom. It takes more than one electron at once (negative U), and there the charge +1 lies 0.34 eV higher. (0/−2) lies 2.79 eV above the valence-band top and 0.81 eV below the conduction-band bottom. It takes more than one electron at once, but there the charge −1 lies 0.08 eV higher, so near that a negative U isn't shown.", "Counting from the valence-band top, the study from r²SCAN+rVV10's energies, in HSE06's gap of 3.0 eV, has (+2/0) at 0.74 eV; (0/−2) at 2.21 eV. That puts (+2/0) 2.28 eV and (0/−2) 0.82 eV below HSE06's conduction-band bottom.", "At a charge of +2, one Cl atom nearby moves 4.1 Å, into the empty site, and then has 2 Ga at 2.29 to 2.45 Å. At a charge of 0, one Cl atom nearby moves 2.9 Å towards the site, and then has 2 Ga at 2.35 to 2.40 Å. At a charge of −2, one Ga atom nearby moves 1.2 Å towards the site, and then has 1 Cl at 2.29 Å, 2 Ga at 2.54 to 2.58 Å and 2 Te at 3.02 to 3.06 Å.", "The remaining notes are on the crystal's structure and ground state.", "Learned potentials relaxed some other structures of this formula and put them higher, and DFT didn't calculate them, so one may still be lower."]}, "run_times": {"this_property": ["Our DFT code, r²SCAN DFPT permittivity and Born charges with their ground state (12 atoms, 48 k-points, 210-point k-mesh for the density and further k-points of its own for the field's response): 1.7 min on 16 vCPUs (AMD EPYC).", "Our DFT code, RPA@r²SCAN dielectric matrix at one q-point with its ground state (12 atoms, 4 k-points, 1,435 empty bands, 150 eV screening cutoff): 42 s on 16 vCPUs (AMD EPYC).", "Our DFT code, DD-RSH-CAM single point (12 atoms, 24 k-points): 57 s on 16 vCPUs (AMD EPYC).", "Our DFT code, DD-RSH-CAM's screened stand-in single point with band energies (12 atoms, 24 k-points, bands at 2 k-points): 95 s on 16 vCPUs (AMD EPYC).", "Our DFT code, r²SCAN single point, 2 runs (12 atoms): 10 s (24 k-points) and 18 s (112 k-points) on 4 vCPUs (AMD EPYC).", "Our DFT code, r²SCAN single point with band energies (12 atoms, 24 k-points, bands at 58 k-points): 9 s on 16 vCPUs (AMD EPYC).", "Our DFT code, r²SCAN single point with band energies, 2 runs (12 atoms, 24 k-points): 8 s (bands at 7 k-points) and 17 s (bands at 27 k-points) on 4 vCPUs (AMD EPYC).", "Our DFT code, HSE06 single point with band energies (12 atoms, 24 k-points, bands at 2 k-points): 72 s on 16 vCPUs (AMD EPYC).", "Our DFT code, r²SCAN single point with band energies (12 atoms, 64 k-points, bands at 4 k-points): 17 s on 4 vCPUs (Intel Xeon).", "Our DFT code, r²SCAN DFPT Γ-point phonons, permittivity and Born charges with their ground state (12 atoms, 48 k-points, 210-point k-mesh for the density and further k-points of its own for the field's response): 1.7 min on 16 vCPUs (AMD EPYC).", "pydefect, finite-size charge corrections, 20 runs: 2 to 3 s each on 4 vCPUs, summing to 56 s.", "Its runs, timed or not, include those on the perfect crystal, and the semilocal search for the defect's structures."]}}